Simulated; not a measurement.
{"formula": "ScVFe", "space_group": "Imma", "property": "magnetic moments under pressure", "method": {"name": "r²SCAN, from cells of slightly less and more volume with the shape and atoms relaxed, at 0 K", "program": "dft", "known_error": "In our tests of r²SCAN on three strongly magnetic metals, the net moment's fall with pressure was within 12% of the measured one in two of them, but three times too small in YFe₂, and in 29 crystals whose d ln m/d ln V was 1 or more, another meta-GGA found no magnetic order in half, and typically differed by a factor of two in the rest."}, "notes": ["r²SCAN can give V, Cr or Mn moments that are too large, or that the real metal lacks, and may then make it far too soft. In one test, on ten metals in which a third or more of the atoms were of those elements and had at least 1 μB, three bulk moduli were 24 to 43% below the measured ones, and the rest within 18%.", "The remaining notes are on the crystal's structure and ground state.", "r²SCAN puts the magnetic metals Cr, Fe and Co too low in energy beside many of their compounds, so one that has been made can seem unstable, most of all where that element is among its competing phases.", "r²SCAN can give a metal moments that are too large, or that the real one lacks, and can choose the wrong order."], "structure": {"cell": {"a": 5.142, "b": 5.183, "c": 7.148}, "sites": [["Sc", "4e", 0, 0.25, 0.628], ["V", "4c", 0.25, 0.25, 0.25], ["Fe", "4a", 0, 0, 0]], "relaxed_in": "r²SCAN", "starting_structure": "a calculated one from the Alexandria database"}, "values": {"log_moment_slope_with_log_volume": 1.59, "hydrostatic_bulk_modulus_GPa": 98.9}, "ground_state": {"method": "r²SCAN", "program": "dft", "energy_above_hull_meV_per_atom": 39, "magnetic_order": "ferrimagnetic"}, "notes_on_the_results": {"notes": ["With 2% less and more volume (steps of 0.02 in ln V), and the shape and atoms relaxed, in the same magnetic order, the pressure changes by +2.05 and −1.90 GPa, which is a bulk modulus of 98.9 GPa. Each 1% of volume changes a by 0.31%, b by 0.27% and c by 0.42%.", "The integral of the spin density's size, which is 1.63 μB per atom, changes by −3.26% when squeezed and by +3.10% when stretched, so d ln m/d ln V is 1.59. The net moment changes by −0.009 and +0.008 μB per formula unit."]}, "run_times": {"this_property": ["r²SCAN relaxation in a fixed cell, 6 runs (6 atoms, 10×10×10 k-mesh, spin-polarised): from 12 s (1 step) to 23 s (3 steps) on 16 vCPUs, summing to 1.7 min."]}}